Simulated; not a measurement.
{"formula": "AgIn5Te8", "space_group": "P-42m", "property": "lattice thermal conductivity", "of": {"temperature_K": 300}, "method": {"name": "the phonons' Boltzmann equation with three-phonon, four-phonon and isotope scattering, and wave-like tunnelling between branches, on forces from r²SCAN+rVV10", "program": "The DFT code, phono3py 4.13 and FourPhonon 1.3, with our own scripts for the force constants", "known_error": "In our test of r²SCAN near 300 K on 44 crystals that are bonded in three dimensions, it lay typically 13% above single crystals' measured values and 50% above polycrystals', and one in ten was off by a factor of 2."}, "notes": ["The crystal is taken as perfectly ordered, and any mixing of its elements on one kind of site, as in a solid solution, would usually lower the conductivity, and greatly if their masses differ widely.", "The conductivity is a mean over directions, for the perfect lattice as it is at 0 K, whether or not that survives to this temperature.", "The force constants were fitted to the forces in 100 randomly displaced supercells, with Born charges found by perturbation theory with r²SCAN.", "The strongest bonds set the cubic forces' share, which says little of a loosely held atom.", "The carriers' medians are weighted by the heat that each mode carries, and that of the free path needn't be the product of the other two. These medians follow whichever modes still carry the heat, so more scattering can raise them.", "The carriers' speed along a direction is only its part that way, and the figures that name no direction are of the mean.", "Branches are counted from the lowest at each wavevector.", "The phonons' mesh has 605 wavevectors, and a listed mode's share of the heat is that of all its equivalent wavevectors together. The modes nearest Γ also stand for the longer waves that the mesh misses, so their shares, and those of the lowest frequencies, depend on the mesh. The four-phonon rates are sampled at random, so the lifetime and share of a mode that is scattered mostly that way can be far off.", "Tunnelling between branches is in the conductivity, and is left out of the shares of the heat and of the medians.", "The grains' walls are taken to scatter every phonon. The values by axis within one grain have the bulk crystal's tunnelling.", "An element's sites are numbered in the order in which the structure lists them.", "Wavevectors q are in the reciprocal axes of the conventional cell.", "The values leave out spin–orbit coupling.", "The remaining notes are on the crystal's structure and ground state.", "r²SCAN+rVV10 puts Cu's and Ag's filled d levels too high, so such a compound's gap is typically 0.6 to 1.1 eV too narrow, and can close.", "With spin–orbit coupling a gap in r²SCAN+rVV10 is usually too narrow, so it needn't be nearer the real one than the gap without."], "structure": {"cell": {"a": 6.23, "c": 12.595}, "sites": [["Ag", "1a", 0, 0, 0], ["In", "1b", 0.5, 0.5, 0.5], ["In", "4m", 0, 0.5, 0.244], ["Te", "4n", 0.2232, 0.2232, 0.3877], ["Te", "4n", 0.2727, 0.2727, 0.8883]], "relaxed_in": "r²SCAN+rVV10", "starting_structure": "a calculated one from the Materials Project"}, "values": {"conductivity_W_per_m_K": 1.8, "conductivity_by_axis_W_per_m_K": {"a": 2.2, "b": 2.2, "c": 1.1}, "isotopically_pure_conductivity_W_per_m_K": 1.8, "conductivity_in_100_nm_grains_W_per_m_K": 1.2, "conductivity_by_axis_within_one_100_nm_grain_W_per_m_K": {"a": 1.5, "b": 1.5, "c": 0.62}, "frequency_below_which_heat_is_carried_in_100_nm_grains_cm-1": {"50%": 30, "90%": 54}, "percent_of_heat_by_the_lowest_three_branches_in_100_nm_grains": 50, "lattice_thermal_diffusivity_mm2_per_s": 1.6, "isochoric_heat_capacity_MJ_per_m3_K": 1.16, "heat_carriers": {"median_free_path_nm": 32, "median_speed_km_per_s": 1.2, "median_lifetime_ps": 24, "percent_of_heat_capacity_that_carries_half_the_heat": 1.5}, "heat_carriers_along_the_best_direction": {"median_speed_km_per_s": 0.91, "median_lifetime_ps": 22, "percent_of_heat_capacity_that_carries_half_the_heat": 1.2}, "heat_carriers_along_the_worst_direction": {"median_speed_km_per_s": 1.1, "median_lifetime_ps": 37, "percent_of_heat_capacity_that_carries_half_the_heat": 0.23}, "frequency_below_which_heat_is_carried_cm-1": {"50%": 26, "90%": 51}, "percent_of_heat_by_frequency_cm-1": {"0 to 10": 12, "10 to 20": 24, "20 to 30": 27, "30 to 40": 17, "40 to 50": 9, "50 to 60": 7, "over 60": 4}, "percent_of_heat_by_branch": {"1": 25, "2": 20, "3": 18, "4": 6, "5": 5, "6": 3, "7 to 42": 23}, "modes_that_carry_the_most_heat": [{"branch": 3, "at": "q = (1/11, 0, 0)", "equivalent_wavevectors": 4, "frequency_cm-1": 13, "speed_km_per_s": 2.6, "lifetime_ps": 88, "percent_of_heat": 3.5}, {"branch": 1, "at": "q = (1/11, 0, 0)", "equivalent_wavevectors": 4, "frequency_cm-1": 8, "speed_km_per_s": 1.8, "lifetime_ps": 180, "percent_of_heat": 3.2}, {"branch": 2, "at": "q = (1/11, 0, 0)", "equivalent_wavevectors": 4, "frequency_cm-1": 10, "speed_km_per_s": 1.9, "lifetime_ps": 140, "percent_of_heat": 2.8}, {"branch": 3, "at": "q = (1/11, 0, 1/5)", "equivalent_wavevectors": 8, "frequency_cm-1": 20, "speed_km_per_s": 2.5, "lifetime_ps": 37, "percent_of_heat": 2.5}, {"branch": 1, "at": "q = (1/11, 0, 1/5)", "equivalent_wavevectors": 8, "frequency_cm-1": 9, "speed_km_per_s": 1.2, "lifetime_ps": 160, "percent_of_heat": 2.4}, {"branch": 2, "at": "q = (1/11, 0, 1/5)", "equivalent_wavevectors": 8, "frequency_cm-1": 14, "speed_km_per_s": 1.9, "lifetime_ps": 56, "percent_of_heat": 2.0}, {"branch": 3, "at": "q = (1/11, 1/11, 0)", "equivalent_wavevectors": 4, "frequency_cm-1": 21, "speed_km_per_s": 2.8, "lifetime_ps": 49, "percent_of_heat": 1.9}, {"branch": 1, "at": "q = (2/11, 1/11, 1/5)", "equivalent_wavevectors": 16, "frequency_cm-1": 16, "speed_km_per_s": 1.5, "lifetime_ps": 46, "percent_of_heat": 1.7}], "heat_capacity_weighted_anharmonic_linewidth_percent_of_frequency": 1.7, "cubic_forces_at_classical_thermal_displacements_percent_of_harmonic": 21, "four_phonon_percent_of_heat_carrying_phonons_scattering": 18, "tunnelling_percent_of_conductivity": 5}, "measured": ["Measured: thermal conductivity 1.08 W/(m K) (polycrystal, 295 K, laser flash)."], "ground_state": {"method": "r²SCAN+rVV10", "program": "dft", "energy_above_hull_meV_per_atom": 0, "magnetic_order": "none"}, "notes_on_the_results": {"notes": ["The conductivity would be 24% higher without four-phonon scattering, and 2% lower in the relaxation-time approximation.", "Our own correction for the longest sound waves, which phono3py's mesh samples poorly, gives 11% of the conductivity.", "Tunnelling isn't calculated again for the mean values without four-phonon scattering, with one isotope of each element and in grains, but is held at 0.08 W/(m K).", "By the fitted force constants, the lowest optical mode at Γ is 29 cm⁻¹, moving the atoms mostly perpendicular to c, with 55% of its kinetic energy on Te (45% on Te2), 33% on Ag and 12% on In; and the lowest mode of the waves that double the cell, at Z, is 18 cm⁻¹, moving the atoms mostly perpendicular to c, with 57% of its kinetic energy on Te (41% on Te1 and 17% on Te2) and 39% on In (27% on In2 and 11% on In1). Under 40 cm⁻¹ the fit can be off by tens of cm⁻¹, and can hide a weak instability.", "A separate calculation of its harmonic spectrum, by frozen waves, found no imaginary mode at its own wavevectors."]}, "run_times": {"this_property": ["Drawing of randomly displaced supercells: 1 s on 4 vCPUs (AMD EPYC).", "r²SCAN+rVV10 single point, 104 runs: from 13 s (42 atoms, 6 k-points) to 58 s (70 atoms, 2×2×2 k-mesh) on 16 vCPUs (AMD EPYC), summing to 48 min.", "r²SCAN DFPT permittivity and Born charges with their ground state (14 atoms, 72 k-points, further k-points of its own for the field's response): 8 s on one H100 GPU.", "phono3py and FourPhonon, phonon Boltzmann transport with three-phonon scattering and randomly sampled four-phonon processes, after a fit of force constants to given forces (14 atoms, 605 three-phonon q-points): 3.4 min on 16 vCPUs (AMD EPYC).", "Together these used 14 vCPU-hours and 8 s of an H100."]}}